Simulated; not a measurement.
{"formula": "InIBr", "space_group": "C2", "property": "spin–orbit splittings at the band edges", "method": {"name": "r²SCAN with spin–orbit coupling", "program": "dft", "known_error": "In our tests on 11 semiconductors with no atom heavier than tellurium, r²SCAN's split-off energies were typically 5% under the measured ones (in Carrier and Wei, arXiv:cond-mat/0403409), while its gaps are usually too narrow, and its spin splittings have had only one test against measurement (Sakano et al., arXiv:1205.3005)."}, "notes": ["The bands, and so the gap, were made self-consistent with spin–orbit coupling, with no atom moved.", "Coordinates of k are in the reciprocal axes of the conventional cell.", "The remaining notes are on the crystal's structure and ground state.", "The gap of a halide in r²SCAN+rVV10 is typically 25 to 35% too narrow, by our tests."], "structure": {"cell": {"a": 10.109, "b": 8.607, "c": 7.113, "beta": 129.55}, "sites": [["In", "2a", 0, 0, 0], ["In", "2a", 0, 0.494, 0], ["I", "4c", 0.1855, 0.3218, 0.4153], ["Br", "4c", 0.1878, 0.6728, 0.9735]], "relaxed_in": "r²SCAN+rVV10", "starting_structure": "a calculated one from the Alexandria database"}, "values": {"r²SCAN_gap_without_the_coupling_eV": 2.28, "r²SCAN_gap_with_the_coupling_eV": 2.23, "valence_top_at": "near k = (0.01, 1, −0.04)", "conduction_bottom_at": "near k = (0.56, 0, −0.28)", "valence_spin_splitting_meV": 28, "valence_spin_splitting_coefficient_α_eV_Å": 0.39, "conduction_spin_splitting_meV": 94}, "ground_state": {"method": "r²SCAN+rVV10", "program": "dft", "energy_above_hull_meV_per_atom": 41, "magnetic_order": "none"}, "notes_on_the_results": {"notes": ["Without the coupling, neither edge is a threefold level that lies clear of the other bands, so no split-off energy is given.", "Spins at the valence edge: the band's two branches lie 28 meV apart. The edge lies 0.038 Å⁻¹ from the zone-boundary point k = (0, 1, 0), where time reversal makes them meet, and 6.8 meV higher than the band there. Near that point they part by 2αk, with a linear coefficient α of 0.39 eV Å along [1 0 2], 0.29 roughly along [1 0 0], and 0.12 at right angles to both. The spins point towards the point or away from it, in a radial pattern, one way where k lies roughly along [0 0 1] and the other way where it lies across that. Their component along any one axis makes up at most 60% of their squared length, with each direction of k weighted by its splitting squared. Rashba's pattern makes up 2% of the spins' squared length, with the same weights.", "Spins at the conduction edge: the band's two branches lie 94 meV apart, with their spins roughly along [2 0 3]. The edge is a valley away from the k-points at which time reversal makes them meet, so it has no linear coefficient. Of such points the band comes nearest to the edge at Γ, 105 meV higher, near which its branches part by 2αk, with α of 0.27 eV Å roughly along [1 0 0], 0.13 roughly along [1 0 3], and next to nothing at right angles to both."]}, "run_times": {"this_property": ["r²SCAN single point, 2 runs (6 atoms): 6 s (36 k-points) and 22 s (180 k-points) on 4 vCPUs (Intel Xeon 6975P-C).", "r²SCAN single point with band energies, 3 runs (6 atoms, 36 k-points): from 27 s (bands at 60 k-points) to 34 s (bands at 39 k-points) on 4 vCPUs (Intel Xeon), summing to 93 s.", "r²SCAN+SOC single point with band energies (6 atoms, 36 k-points, with a search for the band edges over many further k-points): 18 s on 16 vCPUs (AMD EPYC).", "Together these used 13 vCPU-minutes."]}}